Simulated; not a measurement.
{"series": "C on Al's site in AlSb, at each charge, as a scatterer of heat", "what_changes": "the charge", "about": "These values are gathered from the members' own records, and the series may have further members that aren't given here. A pair of members is compared in the methods that have both. The methods disagree on it if two put it in opposite orders, each by more than any stated margin, and it's otherwise too close to tell if one is within that margin. Signs are counted likewise. A percentage is null where the mean size is within the margin. Agreement between methods doesn't show that they're right.", "quantities": [{"quantity": "the thermal resistivity that 1e20 defects per cm³ add at 300 K, in m K/kW", "methods_and_checks": ["Each value is from VASP's force constants in that method, our T-matrix for one defect, and phono3py's Boltzmann equation, with our own sum over the three lowest branches. HSE06 and PBEsol take part of their force constants from r²SCAN, so the three aren't independent. Scattering by free carriers is left out, and for dopants that give them the measured added resistivity is typically four times r²SCAN's. For other impurities r²SCAN's is typically off by a factor of 1.6, either way. Both missed our pass mark of 1.5. Defects nearly always lower the conductivity, so the tally of signs says little here."]}, {"quantity": "the fall in the conductivity, as a mean over directions, at 300 K with 1e20 defects per cm³, in per cent", "methods_and_checks": ["Each value is from VASP's force constants in that method, our T-matrix for one defect, and phono3py's Boltzmann equation, with our own sum over the three lowest branches. HSE06 and PBEsol take part of their force constants from r²SCAN, so the three aren't independent. Scattering by free carriers is left out, and for dopants that give them the measured added resistivity is typically four times r²SCAN's. For other impurities r²SCAN's is typically off by a factor of 1.6, either way. Both missed our pass mark of 1.5. Defects nearly always lower the conductivity, so the tally of signs says little here."]}, {"quantity": "the guest's mean stiffness against being moved alone, as a change in per cent from that of the atom that it replaces", "methods_and_checks": ["Each value is from VASP's force constants in that method, our T-matrix for one defect, and phono3py's Boltzmann equation, with our own sum over the three lowest branches. HSE06 and PBEsol take part of their force constants from r²SCAN, so the three aren't independent. Scattering by free carriers is left out, and for dopants that give them the measured added resistivity is typically four times r²SCAN's. For other impurities r²SCAN's is typically off by a factor of 1.6, either way. Both missed our pass mark of 1.5."]}]}